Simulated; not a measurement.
{"formula": "NpHBr2", "space_group": "P6_3/mmc", "property": "Bader charges", "method": {"name": "r²SCAN+rVV10, with Bader's analysis of the density", "program": "our DFT code", "known_error": "In our tests on over 100 crystals, our DFT code's and VASP's mean charges of an element differed by 0.01 e in the median, and by about 0.3 e at most, in perchlorates, where our DFT code's match a calculation with all the electrons."}, "notes": ["A Bader charge is not an oxidation state: in a salt it's usually smaller, and in an alloy it also counts how the atoms share the space.", "Our own script averages the atoms' charges, and gives any maximum of the density on a bond between two like atoms of a non-metal or metalloid to those atoms.", "The values leave out spin–orbit coupling.", "The remaining notes are on the crystal's structure and ground state.", "A partly filled 5f shell has several states in r²SCAN, and a calculation can end in one that is up to 0.1 eV per atom above the lowest, with another gap and another ranking of the magnetic orders.", "The ground state's moments on neptunium are the spins alone, without the orbital moments that spin–orbit coupling brings. The real moments on neptunium, and their order, may be quite different, or they may vanish.", "r²SCAN puts the filled 5f levels of neptunium too high and the empty ones too low, so the real gap may be much wider than r²SCAN's, as it was by 1.5 to 2 eV in our tests of three dioxides.", "With spin–orbit coupling a gap in r²SCAN+rVV10 is usually too narrow, so it needn't be nearer the real one than the gap without.", "r²SCAN+rVV10 can choose the wrong magnetic order, or give one to a crystal that really has none."], "caution": "The crystal's structure or ground state is in some doubt; see the notes after the results.", "structure": {"cell": {"a": 3.961, "c": 13.968}, "sites": [["Np", "2b", 0, 0, 0.25], ["H", "2c", "1/3", "2/3", 0.25], ["Br", "4f", "1/3", "2/3", 0.6109]], "relaxed_in": "r²SCAN+rVV10", "starting_structure": "a calculated one from the Open Quantum Materials Database"}, "values": {"mean_charges_e": {"Np": 1.87, "H": -0.59, "Br": -0.64}, "mean_basin_volumes_Å3": {"Np": 19.9, "H": 7.3, "Br": 33.8}}, "ground_state": {"method": "r²SCAN+rVV10", "program": "our DFT code", "energy_above_hull_meV_per_atom": 6, "magnetic_order": "antiferromagnetic"}, "notes_on_the_results": {"notes": ["The remaining notes are on the crystal's structure and ground state.", "In its magnetic order, a distortion shifts atoms by up to 0.01 Å, which is averaged out in the structure that is given."]}, "run_times": {"this_property": ["Our DFT code, r²SCAN+rVV10 single point with Bader charges (16 atoms, 96 k-points, spin-polarised): 67 s on 16 vCPUs (Intel Xeon)."]}}